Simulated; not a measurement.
{"formula": "CdS", "space_group": "P6_3mc", "property": "point defect", "of": {"defect": "Dy on Cd's site", "site": ["Cd", "2a", 0, 0, 0]}, "method": {"name": "HSE06 supercell at one k-point, with the atoms held where r²SCAN+rVV10 left them after a search in PBEsol, and corrected for its size, with the 4f electrons of Dy held in the core, as many as Dy³⁺ has", "program": "VASP 6.6.1, with our DFT code for the band gap and the permittivities, and pydefect 0.10.1 for the correction", "known_error": "This sort of defect wasn't checked systematically, but donors' levels deeper than 0.1 eV were 0.3 eV from measured ones on average, and anion vacancies' 0.5 eV; any level at which the 4f shell of Dy gains or loses an electron is missing, and so is any charge that needs one."}, "notes": ["Charges from +1 to −1 were calculated, in a supercell of 56 atoms whose images lie 11.0 Å apart. There, at one mean-value k-point, away from Γ, VASP relaxed eleven defect structures with PBEsol, and then, with r²SCAN+rVV10, the best at each charge that the defect held. A relaxation stops, often at its first step in the second functional, once it is predicted to gain under 4 meV more in the first or 8 meV in the second, and that gain is counted. One that runs out of steps may have up to 50 meV left. The size correction (after Kumagai and Oba) uses a static permittivity of 8.7 to 9.0 by axis. Of two sites it is on the one that is lowest at a charge of +1, by 0.01 eV in PBEsol. Its other charges were started only there, and on another site its levels may differ.", "Only the nearest neighbours are listed, so longer bonds may be left out.", "A shallow level's depth isn't the hybrid's own, since the model takes its mass and permittivity from the study in r²SCAN.", "The remaining notes are on the crystal's structure and ground state.", "A crystal with this formula and space group has been made, but this one began from another, predicted structure, and needn't have the same arrangement of atoms.", "The gap in r²SCAN+rVV10 is typically 20 to 30% too narrow, by our tests."], "caution": "Some of these results are doubtful; see the notes after them.", "structure": {"cell": {"a": 4.141, "c": 13.489}, "sites": [["Cd", "2a", 0, 0, 0], ["Cd", "2b", "1/3", "2/3", 0.2502], ["S", "2a", 0, 0, 0.188], ["S", "2b", "1/3", "2/3", 0.4382]], "relaxed_in": "r²SCAN+rVV10", "starting_structure": "a calculated one from the Alexandria database"}, "values": {"host_band_gap_eV": 2.18, "stable_charges": [1, 0], "transition_levels": [{"charges": "+1/0", "above_valence_band_eV": 2.16, "below_conduction_band_eV": 0.03, "kind": "shallow donor"}]}, "ground_state": {"method": "r²SCAN+rVV10", "program": "our DFT code", "energy_above_hull_meV_per_atom": 0, "magnetic_order": "none"}, "notes_on_the_results": {"notes": ["VASP then ran HSE06 on two of the defect's structures and on the perfect cell, with the atoms held. Those are the states that were stable in r²SCAN or might become so, and the hybrid hasn't tested any other charge. The valence-band top is the perfect cell's highest level, moved by r²SCAN's step from its k-point to the true top, and the gap of 2.2 eV is HSE06's by our DFT code.", "As the Fermi level rises through the gap, the defect's charge goes from +1 to 0. (+1/0) is shallow: no deeper state of its electron was found, and a hydrogen-like model with a calculated band mass of 0.16 free-electron masses binds it by roughly 0.029 eV. No negative state was found to be stable in the gap.", "Counting from the valence-band top, the study from r²SCAN+rVV10's energies, in the same gap, has (+1/0) shallow, about 0.029 eV from the conduction-band bottom by a hydrogen-like model.", "At a charge of +1, it has 4 S at 2.60 Å, where Cd had 4 S at 2.53 Å.", "In HSE06 some of the charge is in a band at a charge of 0, so that state is left out.", "The 4f electrons of Dy are held in the core, so any band edge, level or trapping that they would bring is left out. At a charge of −1 the extra electrons spread widely from each of the search's usual starting structures that settled in PBEsol, whose conduction band lies too low. So four distorted starting structures were relaxed again at a k-point where that band lies 0.94 eV higher. The lowest structure that kept those electrons localised gave no such state back at the usual k-point, with its atoms held. A DX centre isn't ruled out.", "These further numbers aren't settled. A state at a charge of 0 isn't counted, since some of the charge is in a band. If it is counted, then by HSE06's own states, at +1 and 0, (+1/0) lies 0.63 eV inside the conduction band. The energy of so spread an electron depends on the cell. At its one k-point, the perfect crystal's lowest empty level lies 0.91 eV above the conduction-band bottom, and the electron gains up to 0.09 eV by exchange with itself."]}, "run_times": {"this_property": ["Our DFT code, r²SCAN single point, 2 runs (8 atoms): 5 s (72 k-points) and 13 s (243 k-points) on 4 vCPUs (AMD EPYC).", "Our DFT code, r²SCAN single point with band energies, 3 runs (8 atoms): from 8 s (72 k-points, bands at 46 k-points) to 10 s (147 k-points, bands at 4 k-points) on 4 vCPUs (AMD EPYC), summing to 27 s.", "Our DFT code, HSE06 single point (8 atoms, 72 k-points): 27 s on 16 vCPUs (AMD EPYC).", "Our DFT code, r²SCAN DFPT Γ-point phonons, permittivity and Born charges with their ground state (8 atoms, 98 k-points, 300-point k-mesh for the density and further k-points of its own for the field's response): 65 s on 16 vCPUs (AMD EPYC).", "pydefect, finite-size charge corrections, 12 runs: 2 to 3 s each on 4 vCPUs, summing to 28 s.", "Its runs, timed or not, include those on the perfect crystal, and the semilocal search for the defect's structures."]}}